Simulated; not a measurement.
{"formula": "Sr3Pt2Ga4", "space_group": "C2/m", "property": "orbital make-up of the electronic states", "method": {"name": "r²SCAN, with Löwdin's projections of the states", "program": "our DFT code", "known_error": "In our tests on 61 crystals, our DFT code and VASP agreed within 0.05 eV on a centre and 1 point on a share nine times in ten, but another choice of orbitals often changes a share by 10 to 60% of itself, and typically moves a centre by 0.1 eV, or by 0.3 for an early metal's d and 0.7 for a metal's p."}, "notes": ["Our DFT code projects the states on free atoms' orbitals, made orthogonal by Löwdin's method, and our own script averages over energy, so counts and shares are approximate.", "A shell's centre is the mean energy of the middle 80% of its filled states, over all its element's atoms, and its marks are the means around their 10% and 90% points. Its count includes its share of the bonds, so a formally empty shell has one too.", "Energies are from the Fermi level, and states are counted down to −12 eV, or −17 for Ga 4s and Ga 4p. A shell may have gaps between its marks, so its centre is a mean and needn't be a level. Weight in a distant band can pull a mark far out, and the centre too.", "Densities of states are of both spins, and are converged to about 5%, except beside narrow peaks and in dips. Those at the Fermi level are averaged over about 0.1 eV, so beside a steep edge they take in its tail.", "The rest of the states lies in shells that aren't named, such as most elements' outer s, or in no orbital, as between the atoms. Most metals' empty p shells aren't projected on, so their neighbours' counts and shares take in part of that weight.", "The empty d shell of Sr is projected on for the shares, and not for the counts.", "The d shell of Sr is wide enough to take in part of the neighbours' states, so its weight at the Fermi level can be too high.", "These states are calculated without spin–orbit coupling, which would split Pt 5d."], "structure": {"cell": {"a": 11.553, "b": 4.312, "c": 9.228, "beta": 109.12}, "sites": [["Sr", "2a", 0, 0, 0], ["Sr", "4i", 0.3917, 0, 0.3113], ["Pt", "4i", 0.3268, 0, 0.6955], ["Ga", "4i", 0.1477, 0, 0.427], ["Ga", "4i", 0.2708, 0, 0.9376]], "relaxed_in": "r²SCAN", "starting_structure": "a calculated one from the Alexandria database"}, "values": {"filled_shells": {"Pt 5d": {"electrons_per_atom": 9.1, "centre_eV": -3.27, "lower_mark_eV": -4.5, "upper_mark_eV": -2.1}, "Ga 4s": {"electrons_per_atom": 1.4, "centre_eV": -6.22, "lower_mark_eV": -8.3, "upper_mark_eV": -1.8}, "Ga 4p": {"electrons_per_atom": 2.5, "centre_eV": -2.27, "lower_mark_eV": -5.7, "upper_mark_eV": -0.3}}, "states_at_the_fermi_level_per_eV_per_atom": 0.53, "mean_states_per_eV_per_atom_in_ranges_from_the_fermi_level": {"−1.5 to 0 eV": 0.5, "−0.3 to 0 eV": 0.6, "0 to 0.3 eV": 0.46, "0 to 1.5 eV": 0.45}, "shares_at_the_fermi_level_percent": {"Ga 4p": 50, "Sr 4d": 28, "Pt 5d": 10, "Ga 4s": 4, "the rest": 8}, "states_at_the_fermi_level_per_eV_per_atom_of_its_element": {"Sr 4d": 0.45, "Pt 5d": 0.24, "Ga 4s": 0.044, "Ga 4p": 0.6}}, "ground_state": {"method": "r²SCAN", "program": "our DFT code", "energy_above_hull_meV_per_atom": 38, "magnetic_order": "none"}, "notes_on_the_results": {"notes": ["Within 1.5 eV of the Fermi level the density of states, per eV and atom and averaged over about 0.1 eV, is highest (0.62) at −0.20 eV. Within 1.5 eV of the Fermi level it is lowest (0.37) at −1.45 eV."]}, "run_times": {"this_property": ["Our DFT code, r²SCAN single point with density of states, 2 runs (9 atoms, 324 k-points, 2,048-point k-mesh for the density of states): 46 to 73 s each on 16 vCPUs (AMD EPYC).", "Of these, the runs added for the analysis of the shells (methods run: r²SCAN) used 12 vCPU-minutes.", "Of these, the runs added for the analysis of the Fermi level (methods run: r²SCAN) used 19 vCPU-minutes.", "A calculation may also rest on runs that weren't added for it."]}}